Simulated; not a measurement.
{"formula": "Ti2VSi6", "space_group": "C222", "property": "orbital make-up of the electronic states", "method": {"name": "r²SCAN, with Löwdin's projections of the states", "program": "our DFT code", "known_error": "In our tests on 61 crystals, our DFT code and VASP agreed within 0.05 eV on a centre and 1 point on a share nine times in ten, but another choice of orbitals often changes a share by 10 to 60% of itself, and typically moves a centre by 0.1 eV, or by 0.3 for an early metal's d and 0.7 for a metal's p."}, "notes": ["Our DFT code projects the states on free atoms' orbitals, made orthogonal by Löwdin's method, and our own script averages over energy, so counts and shares are approximate.", "A shell's centre is the mean energy of the middle 80% of its filled states, over all its element's atoms, and its marks are the means around their 10% and 90% points. Its count includes its share of the bonds, so a formally empty shell has one too.", "Energies are from the Fermi level, and states are counted down to −17 eV. A shell may have gaps between its marks, so its centre is a mean and needn't be a level. Weight in a distant band can pull a mark far out, and the centre too.", "Densities of states are of both spins, and are converged to about 5%, except beside narrow peaks and in dips. Those at the Fermi level are averaged over about 0.1 eV, so beside a steep edge they take in its tail.", "The rest of the states lies in shells that aren't named, such as most elements' outer s, or in no orbital, as between the atoms. Most metals' empty p shells aren't projected on, so their neighbours' counts and shares take in part of that weight."], "structure": {"cell": {"a": 4.636, "b": 8.073, "c": 6.471}, "sites": [["Ti", "4k", 0.25, 0.25, 0.6658], ["V", "2a", 0, 0, 0], ["Si", "4g", 0, 0.3359, 0], ["Si", "8l", 0.2423, 0.4211, 0.3298]], "relaxed_in": "r²SCAN", "starting_structure": "a calculated one from the Alexandria database"}, "values": {"filled_shells": {"Ti 3d": {"electrons_per_atom": 3.2, "centre_eV": -1.91, "lower_mark_eV": -6.2, "upper_mark_eV": -0.4}, "V 3d": {"electrons_per_atom": 4.2, "centre_eV": -1.8, "lower_mark_eV": -5.3, "upper_mark_eV": -0.5}, "Si 3p": {"electrons_per_atom": 2.8, "centre_eV": -4.11, "lower_mark_eV": -9.5, "upper_mark_eV": -1.1}}, "states_at_the_fermi_level_per_eV_per_atom": 0.31, "mean_states_per_eV_per_atom_in_ranges_from_the_fermi_level": {"−1.5 to 0 eV": 0.65, "−0.3 to 0 eV": 0.37, "0 to 0.3 eV": 0.28, "0 to 1.5 eV": 0.36}, "shares_at_the_fermi_level_percent": {"Ti 3d": 45, "V 3d": 27, "Si 3p": 20, "the rest": 8}, "states_at_the_fermi_level_per_eV_per_atom_of_its_element": {"Ti 3d": 0.62, "V 3d": 0.75, "Si 3p": 0.094}}, "ground_state": {"method": "r²SCAN", "program": "our DFT code", "energy_above_hull_meV_per_atom": 27, "magnetic_order": "none"}, "repeats": [{"of": "the analysis of the shells", "report": ["Our own script projected VASP's r²SCAN states of our DFT code's structure on free atoms' orbitals, made orthogonal by Löwdin's method, so counts and shares are approximate.", "Filled states per atom, of the shells that this analysis covers, with their centre, and in brackets their mean energies around the 10% and the 90% mark: Ti 3d, 3.2 electrons at −1.92 eV (−6.22 to −0.41); V 3d, 4.2 electrons at −1.81 eV (−5.30 to −0.46); Si 3p, 2.8 electrons at −4.12 eV (−9.47 to −1.14).", "Energies are from the Fermi level, and states are counted down to −17 eV. A shell may have gaps between its marks, and a little weight in a distant band can pull either one far out."]}, {"of": "the analysis of the Fermi level", "report": ["Our own script projected VASP's r²SCAN states of our DFT code's structure on free atoms' orbitals, made orthogonal by Löwdin's method, so counts and shares are approximate.", "States at the Fermi level, per eV and per atom of each element: Ti 3d 0.628, V 3d 0.759 and Si 3p 0.095. So the states there are 45% Ti 3d, 27% V 3d, 20% Si 3p and 8% in other orbitals.", "All the states, of both spins, per eV and atom: 0.311 at the Fermi level. Below it they average 0.375 over 0.3 eV and 0.650 over 1.5 eV, and above it 0.284 and 0.361.", "Within 1.5 eV of the Fermi level, and averaged over about 0.1 eV, that density is highest (1.03) at −1.40 eV, and stays above half of that from −2.43 to −0.63 eV, which reaches beyond those 1.5 eV. It is lowest (0.17) at the upper end of that range."]}], "notes_on_the_results": {"notes": ["Within 1.5 eV of the Fermi level the density of states, per eV and atom and averaged over about 0.1 eV, is highest (1.04) at −1.40 eV. It stays above half of that from −2.43 to −0.63 eV, which reaches beyond those 1.5 eV. Within 1.5 eV of the Fermi level it is lowest (0.17) at the upper end of that range."]}, "run_times": {"this_property": ["Our DFT code, r²SCAN single point with density of states (9 atoms, 486 k-points, 2,560-point k-mesh for the density of states): 26 s on 16 vCPUs (AMD EPYC)."]}}